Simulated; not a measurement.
{"what": "the O 1s, Ga 2p and Al 2p XPS lines at a defect", "defect": "a vacancy of O", "passivant": "H", "place": "1.2 Å into the amorphous Al₂O₃ from interface 1, amorphous InGaZnO₄ under amorphous Al₂O₃", "stack": "amorphous Al₂O₃ on amorphous InGaZnO₄", "series": ["XPS lines: H at the O vacancy of amorphous Al₂O₃ in a stack of amorphous Al₂O₃ on amorphous InGaZnO₄, by its depth at interface 1, amorphous InGaZnO₄ under amorphous Al₂O₃"], "model": "The clean cell has 270 atoms and is 11.0 × 11.0 Å in the plane. It repeats 14 Å of amorphous InGaZnO₄ and 11 Å of amorphous Al₂O₃, with no vacuum. The periodic stack has 14 Å of amorphous InGaZnO₄ and 11 Å of amorphous Al₂O₃, with two abrupt interfaces and no hydrogen. Both glasses were melted and quenched together, with walls to keep their cations from mixing, on the learned potential NEP89, and then annealed on the learned potential PET-MAD, while a restraint kept the layers from polarising along the normal. This one was chosen from 8 that r²SCAN relaxed, by their energies, gaps, built-in fields and odd coordinations. r²SCAN aged it by keeping whichever of 630 local disturbances lowered it, and relaxed its atoms and its period at a fixed area. The disorder of so small a cell leaves a built-in field of about 0.4 V/nm in the amorphous InGaZnO₄, in r²SCAN. It is one model of many possible local structures.", "method": "XPS binding energies by ΔSCF in VASP 6.6.1, with plane waves to 420 eV and PAW potentials, in the screened hybrid HSE06, the meta-GGA r²SCAN and the GGA PBEsol, each self-consistent. A binding energy is the total energy with one core electron taken from one atom, less the ground state's, with the atoms held. The valence electrons relax about the hole. The hole is spherical and has no spin, and the other core electrons are frozen, so there are no multiplets, spin–orbit splittings, satellites or widths. The structures were relaxed beforehand in our DFT code's HSE06. The runs have the one k-point (¼, ¼, ¼). The electron leaves the cell, and the hole's periodic images are removed by this study's own solution of Komsa and Pasquarello's model, with the layers' calculated optical permittivities. That leaves a lone hole at its nearest interface, with the thick layer on each side going on for ever, and with any layer of under 8.5 Å between them as it is. No layer has free carriers. The defect has the lowest form that a search found near its site, from starts that were built by rule or proposed by learned potentials. It's named as it was built, and its bonds show what it became. Only a few of the added and near atoms have a hole. Most near ones were picked for a bond to an added atom or for the largest change of their potential in our DFT code, so they aren't typical. Each charge has the spin that a search for lower electronic states found in our DFT code, and keeps it with the hole. Of the charges that stayed at the defect, those given are up to three that HSE06 has lowest as the Fermi level crosses the upper half of the gap of amorphous InGaZnO₄, with the one at its top, and the neutral one of a bare O vacancy. None under −4 was tried, and those over +4 only for some impurities and added protons. The defect's own images are removed by that model too, with static permittivities, and its cell is lined up with the clean stack at the far atoms. The PAW files are Al_GW, Ga_d, H, In_d, O and Zn. VASP's warning from BRMIX comes once, as a charged cell's run starts from neutral atoms' densities, and is harmless there. Where mixing didn't settle, a run went on by direct minimisation, and any error from FEXCP is that first try's.", "known_errors": "Against measurements, this study's HSE06 values (r²SCAN's at metals) were off on average by 0.32 eV (28.4%) in 55 shifts of atoms at interfaces or defects (with the right sign in 50 of the 51 of 0.3 eV or more), 0.33 eV (12.1%) in 16 shifts between layers (with the right sign in 16 of the 16 of 0.3 eV or more) and 0.42 eV (42% of a typical shift of 1 eV) in 38 lines counted from another element's or from a metal's Fermi level. Our marks are 25% with nine right signs in ten for each of the first two groups, and 0.5 eV for the third. By those, the first misses. Without GeO₂'s values, whose miss led us to change Ge's PAW file, the first group was 0.29 eV (26.6%) off, and the first misses. 49 more measured values have no calculated one. A measured peak's assignment to a bonding is itself often inferred, and some were measured on another shell, as Ga's and Ge's 3d. Of the shifts in the first two groups, O's 12 were 0.50 eV (32.1%) off; Ga's 6 were 0.39 eV (55%) off, too small. As a test of the frozen core, HSE06's shifts between gas molecules were set against all-electron ΔSCF in PySCF: O 1s was, on average over 15 shifts, 0.02 eV (1%) off; Ga 2p was, on average over 2 shifts, 0.08 eV (5%) too large; Al 2p was, on average over 2 shifts, 0.15 eV (12%) off. In r²SCAN, a cell of twice the area moved six shifts in three clean stacks by up to 0.04 eV (4% of a shift of 1 eV), and a 4 × 4 mesh of k-points by up to 0.01. A shift between two layers includes this model's interface dipole. Its error can only be judged from the band offsets, which have the functional's own error too. In our DFT code's HSE06 its barrier for holes from amorphous InGaZnO₄ into amorphous Al₂O₃, as a mean over its interfaces, is 1.21 eV (127%) under one laboratory's measurement, and has the opposite sign, so which side's band edge is the higher is probably wrong here. Over this study's defects the size checks average 0.02, 0.03 and 0.07 eV at charges 0, ±1 and ±2 (about 9, 3 and 6% of the initial-state changes), though far-reaching forms have none. At ±3 and ±4, where few have one, the correction for the defect's images averages 0.4 eV (25%). No higher charge has one, so those are the least sure. ", "notes": ["With the defect in charge +3, the passivant has left the vacancy's neighbours, and bonds only to O70; the vacancy has moved or spread from the site that is named; Al178 lies 1.9 Å from its own site in the clean stack; H271 lies 4.4 Å from the site of O101, on which it was put; 44 bonds beyond the defect's own atoms have formed or broken, so the changes include a rearrangement of the stack."], "conventions": "A shift is positive where the binding energy is higher, and counts from a layer's mean line in the clean stack: O 1s and Ga 2p from that of the amorphous InGaZnO₄ and O 1s and Al 2p from that of the amorphous Al₂O₃. A mean line is that of the layer's regular inner atoms, with their mean initial state and the mean screening of up to three of them. A shift's initial-state part is that of the core's Kohn–Sham level in the ground state, and its final-state part is the rest, which comes from how the hole is screened. Where both layers have an element, each atom's shift counts from the layer in which it lies. No shift between the two layers is given, since this model's interface dipole is probably far from a real stack's. Each binding energy is calculated as a difference from the same line in a gas, and put on an absolute scale by the measured O 1s at 539.9 eV in H₂O (as given in Huang, J. Chem. Theory Comput., 20, 7990, 2024) and Al 2p at 79.33 eV in Al(C₅H₇O₂)₃ (as given in Schaaf, Lawrence Berkeley Laboratory preprint LBL-4176, 1975, on an old scale that is probably about 0.2 eV low). A shift uses no measured value. The valence edge of amorphous InGaZnO₄ is its bulk's, at the layer's middle in the clean stack, in each functional's own bands, and a crystal's includes spin–orbit coupling. Its distance from this cell's last filled level is our DFT code's, with r²SCAN's for PBEsol. A measurement from the Fermi level is higher by that level's height over the edge. An IAO charge is an atom's charge in our DFT code's intrinsic atomic orbitals, in HSE06, without the hole. Atoms keep their numbers in the clean stack. A depth counts from the plane that divides two layers, which an interface's own atoms can lie on either side of. Interface 1 is amorphous InGaZnO₄ under amorphous Al₂O₃. Interface 2 is amorphous InGaZnO₄ over amorphous Al₂O₃. Added atoms follow the last. A change is an atom's binding energy with the defect, less its own in the clean stack. Places in Å count from the defect's centre, with z across the layers. In the model of the images the defect is three Gaussian charges of either sign, at that centre and 4 Å above and below it, which add up to its own and are fitted to the far atoms' levels.", "mean_lines_of_the_clean_stack": [{"line": "Ga 2p", "layer": "amorphous InGaZnO₄", "inner_atoms": 11, "of_which_a_hole_counts_in_the_mean": 3, "shift_eV": "the zero", "Ga 2p binding energy from the valence edge of amorphous InGaZnO₄, less that of gaseous GaCl₃ from the vacuum, eV": {"HSE06": -11.14, "r²SCAN": -10.37, "PBEsol": -10.1}, "standard_deviation_of_their_initial_state_shifts_in_PBEsol_eV": 0.19, "slope_of_the_layer's_initial_state_shifts_along_z_in_PBEsol_eV_per_nm": -0.08, "part of the line that is screening by the other layers, in the continuum model, eV": 0.04}, {"line": "O 1s", "layer": "amorphous InGaZnO₄", "inner_atoms": 45, "of_which_a_hole_counts_in_the_mean": 3, "shift_eV": "the zero", "O 1s binding energy from the valence edge of amorphous InGaZnO₄, eV": {"HSE06": 527.74, "r²SCAN": 528.57, "PBEsol": 528.93}, "standard_deviation_of_their_initial_state_shifts_in_PBEsol_eV": 0.34, "slope_of_the_layer's_initial_state_shifts_along_z_in_PBEsol_eV_per_nm": -0.08, "part of the line that is screening by the other layers, in the continuum model, eV": 0.02}, {"line": "Al 2p", "layer": "amorphous Al₂O₃", "inner_atoms": 25, "of_which_a_hole_counts_in_the_mean": 3, "shift_eV": "the zero", "Al 2p binding energy on a scale that puts the mean O 1s line of the amorphous Al₂O₃ at 531 eV, eV": {"HSE06": 74.56, "r²SCAN": 74.51, "PBEsol": 74.42}, "standard_deviation_of_their_initial_state_shifts_in_PBEsol_eV": 0.38, "slope_of_the_layer's_initial_state_shifts_along_z_in_PBEsol_eV_per_nm": 0.22, "part of the line that is screening by the other layers, in the continuum model, eV": -0.04}, {"line": "O 1s", "layer": "amorphous Al₂O₃", "inner_atoms": 40, "of_which_a_hole_counts_in_the_mean": 3, "shift_eV": "the zero", "standard_deviation_of_their_initial_state_shifts_in_PBEsol_eV": 0.42, "slope_of_the_layer's_initial_state_shifts_along_z_in_PBEsol_eV_per_nm": 0.22, "part of the line that is screening by the other layers, in the continuum model, eV": -0.05}], "the_same_atoms_in_the_clean_stack": [{"atom": "O70", "place": "3.6 Å into the amorphous InGaZnO₄ from interface 1", "bonds_angstrom": {"Zn43": 1.97, "In31": 2.082, "In39": 2.116, "In36": 2.333}, "iao_charge": -0.95, "O 1s shift, eV": {"HSE06": 0.1, "r²SCAN": 0.08, "PBEsol": 0.09}, "parts_of_PBEsol's_shift_eV": {"initial_state": 0.08, "final_state": 0.01}}, {"atom": "Ga11", "place": "0.5 Å into the amorphous InGaZnO₄ from interface 1", "bonds_angstrom": {"O193": 1.806, "O216": 1.833, "O106": 1.858, "O101": 1.887}, "iao_charge": 1.11, "Ga 2p shift, eV": {"HSE06": -0.2, "r²SCAN": -0.16, "PBEsol": -0.1}, "parts_of_PBEsol's_shift_eV": {"initial_state": -0.24, "final_state": 0.14}}, {"atom": "Al178", "place": "1.5 Å into the amorphous Al₂O₃ from interface 1", "bonds_angstrom": {"O262": 1.754, "O264": 1.765, "O122": 1.77, "O101": 1.775}, "iao_charge": 1.35, "Al 2p shift, eV": {"HSE06": -0.06, "r²SCAN": -0.1, "PBEsol": -0.07}, "parts_of_PBEsol's_shift_eV": {"initial_state": -0.02, "final_state": -0.05}}], "with_the_defect": [{"charge": "+3", "net_spin_moment_mu_B": 0, "Fermi levels at which our DFT code's HSE06 has it lowest of the charges that stayed at the defect, in eV over the valence edge of amorphous InGaZnO₄ where that layer comes nearest, in a gap of 2.62 eV": [0.0, 2.62], "place": "2.1 Å into the amorphous InGaZnO₄ from interface 1", "new_bonds_angstrom": {"Ga11–O264": 1.84, "Ga14–O266": 1.87, "Ga18–O129": 2.08, "Ga18–O193": 1.9, "In25–O134": 2.23, "In29–O203": 2.49, "In31–O218": 2.44, "In36–O64": 2.22, "Zn44–O104": 2.08, "Zn47–O105": 2.23, "Zn47–O240": 2.14, "Zn56–O224": 2.2, "Zn59–O130": 2.13, "Zn60–O126": 2.1, "O70–H271": 0.96, "O105–Al153": 1.96, "O113–Al149": 2.01, "O122–Al146": 1.8, "O122–Al157": 1.92, "Al164–O216": 1.79, "Al178–O259": 1.78, "Al178–O260": 1.78}, "broken_bonds_angstrom": {"Ga12–O259": 2.63, "Ga14–O264": 3.63, "Ga18–O78": 3.56, "In22–O64": 3.02, "In25–O122": 3.19, "In29–O104": 2.91, "In36–O70": 3.4, "In38–O241": 3.57, "In40–O105": 2.94, "Zn41–O81": 2.89, "Zn47–O266": 2.89, "Zn50–O224": 2.65, "Zn59–O266": 3.81, "Zn60–O68": 2.92, "Zn60–O129": 3.09, "O98–Al154": 2.87, "O113–Al146": 3.89, "O122–Al178": 3.7, "Al153–O226": 2.32, "Al156–O210": 2.38, "Al157–O260": 2.98, "Al179–O216": 3.12, "Al180–O260": 2.51}, "atoms_with_a_hole": [{"atom": "O70", "which": "bonded to the added H", "place": "3.1 Å into the amorphous InGaZnO₄ from interface 1", "bonds_angstrom": {"H271": 0.964, "Zn43": 1.963, "In39": 2.202, "In31": 2.356}, "iao_charge": -0.85, "O 1s shift, eV": {"HSE06": 2.69, "r²SCAN": 2.66, "PBEsol": 2.46}, "parts_of_PBEsol's_shift_eV": {"initial_state": 1.62, "final_state": 0.84}, "change_eV": {"HSE06": 2.6, "r²SCAN": 2.58, "PBEsol": 2.37}, "parts_of_PBEsol's_change_eV": {"initial_state": 1.54, "final_state": 0.83}}, {"atom": "Ga11", "which": "3.1 Å from the defect's centre", "place": "0.3 Å into the amorphous InGaZnO₄ from interface 1", "bonds_angstrom": {"O216": 1.791, "O264": 1.836, "O106": 1.836, "O193": 1.876}, "iao_charge": 1.13, "Ga 2p shift, eV": {"HSE06": 0.56, "r²SCAN": 0.56, "PBEsol": 0.6}, "parts_of_PBEsol's_shift_eV": {"initial_state": 0.38, "final_state": 0.22}, "change_eV": {"HSE06": 0.76, "r²SCAN": 0.73, "PBEsol": 0.7}, "parts_of_PBEsol's_change_eV": {"initial_state": 0.62, "final_state": 0.08}}, {"atom": "Al178", "which": "4.9 Å from the defect's centre", "place": "0.9 Å into the amorphous Al₂O₃ from interface 1", "bonds_angstrom": {"O264": 1.711, "O262": 1.739, "O260": 1.778, "O259": 1.78}, "iao_charge": 1.32, "Al 2p shift, eV": {"HSE06": 0.47, "r²SCAN": 0.42, "PBEsol": 0.43}, "parts_of_PBEsol's_shift_eV": {"initial_state": 0.5, "final_state": -0.07}, "change_eV": {"HSE06": 0.53, "r²SCAN": 0.52, "PBEsol": 0.5}, "parts_of_PBEsol's_change_eV": {"initial_state": 0.52, "final_state": -0.02}}], "near_atoms_angstrom": {"H271": [0.0, 0.0, 0.0], "O70": [-0.05, 0.24, -0.93], "O117": [2.1, 0.47, 0.64], "O106": [-0.67, 1.17, 1.97], "Zn43": [-1.92, 0.43, -1.48], "In31": [1.39, 2.07, -0.6], "In39": [1.4, -0.97, -2.06], "In25": [1.28, 0.42, 2.59], "O102": [1.63, -2.46, -0.63], "Ga11": [-2.41, 0.61, 1.82], "O193": [-3.09, 0.56, 0.07], "O225": [1.27, -1.71, 2.48], "O112": [-0.07, 3.34, 0.33], "O264": [-2.56, -1.21, 1.9], "Ga7": [1.4, -2.95, 1.13], "O218": [2.68, 0.69, -2.14], "Al179": [-0.37, 2.97, 2.0], "Al178": [-2.98, -2.42, 3.04]}, "PBEsol's initial-state changes of the near atoms' lines, with no hole, eV": {"O70 1s": 1.54, "O117 1s": 0.99, "O106 1s": 1.01, "Zn43 2p": 0.5, "In31 3d": 1.02, "In39 3d": 0.46, "In25 3d": 0.93, "O102 1s": 0.19, "Ga11 2p": 0.62, "O193 1s": 0.78, "O225 1s": 1.0, "O112 1s": 0.86, "O264 1s": 0.78, "Ga7 2p": 0.49, "O218 1s": 0.87, "Al179 2p": 1.26}}], "agreement_of_the_functionals_on_the_changes": {"margin": 0.1, "all methods": {"on_each_atom's_sign": {"agree": 3, "disagree": 0}, "on_each_pair's_order": {"agree": 3, "disagree": 0}}, "r²SCAN against HSE06": {"on_each_atom's_sign": {"agree": 3, "disagree": 0}, "on_each_pair's_order": {"agree": 3, "disagree": 0}, "mean_difference": -0.02, "mean_absolute_difference_as_percent_of_the_mean_size": 1.5, "mean_absolute_difference_in_changes_between_atoms_as_percent_of_their_mean_size": 1.0}, "PBEsol against HSE06": {"on_each_atom's_sign": {"agree": 3, "disagree": 0}, "on_each_pair's_order": {"agree": 3, "disagree": 0}, "mean_difference": -0.107, "mean_absolute_difference_as_percent_of_the_mean_size": 8.2, "mean_absolute_difference_in_changes_between_atoms_as_percent_of_their_mean_size": 9.7}}, "median minutes for one hole on 32 CPUs, with each functional starting from the last one's orbitals": {"PBEsol": 6.7, "r²SCAN": 5.7, "HSE06": 58.0}, "run_times": ["single points of the ground state in VASP, in PBEsol, then r²SCAN, then HSE06, 2 runs (270 atoms): 4,543 to 6,063 s each on 32 vCPUs (AMD EPYC, Intel Xeon).", "single points with a core hole in VASP, in PBEsol, then r²SCAN, then HSE06, 18 runs (270 atoms): 2,985 to 8,145 s each on 32 vCPUs (AMD EPYC, Intel Xeon)."]}